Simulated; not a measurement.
{"subject": "A step of wet etching: the Si–H bond of Si(SiH₃)(NH₂)(OH)–H, attacked in water by water, with 3 further water molecules", "context": "The cluster is a free molecule that stands for one site of silicon with nitrogen, with no lattice to hold it. The etchant is met in rinses and every aqueous bath. Clusters and etchants are crossed systematically, so this needn't be a workable etch, and one step's rate isn't a film's etch rate.", "cluster_smiles": "N[Si:1](O)([SiH3])[H:2]", "etchant_smiles": "[OH2:3]", "numbered_atoms": "1 is the centre, 2 leaves it, and 3 or an atom like it attacks. Protons on N, O, S and halogens are free to move, so the names are of the starting forms.", "total_charge": 0, "method": {"search": "A learned potential (OrbMol-v2), with a correction for the solvent that we fitted to DFT, searched at random for the complexes, intermediates and saddles, with protons passing directly or by way of the other molecules. It kept only paths on which the named etchant breaks the named bond, though a water may bind the centre too, and which leave the cluster's other bonds whole. So an attack by another of the molecules, on another bond or on a capping group may be faster. Most of that search ran on a quicker network that we taught to copy the potential, which then refined the lowest. All structures are closed shells, so no path by way of radicals, or of the solid's own electrons and holes, was searched.", "structures_and_vibrations": "B3LYP-D4 in PySCF, in a C-PCM continuum of water with SMD's radii (but at least 2 Å for metals), then converged the lowest candidates, followed each saddle downhill to both its ends by relaxations in short steps, and gave the vibrations, by differences of its forces. Its basis is def2-SVP on H to F, and def2-TZVP on heavier atoms without the main groups' f functions, with diffuse functions on N, chalcogens and halogens. Every structure, vibration and energy here is from DFT or beyond. ", "energies": "Final energies are single points by PySCF, in the def2-TZVPD basis with density fitting, in SMD's continuum of water at 25 °C, with SMD18's radii for Br and I and at least 2 Å for each metal. Elements past Kr have def2's scalar-relativistic core potentials, and there is no other relativity, no spin–orbit coupling and no counterpoise correction. The second continuum is C-PCM, with 1.2 times the van der Waals radii (1.32 Å for H, and at least 2.4 Å for metals) and no surface tensions. The values in a vacuum are on the same structures. There most ions with two or more negative charges don't bind their last electrons, which only the basis holds in. CCSD(T) is a composite estimate of its basis limit in a vacuum, with ωB97M-V's solvation energy added: Hartree–Fock in quadruple zeta, MP2's correlation extrapolated from triple and quadruple zeta (both by PySCF), and Psi4's DLPNO-CCSD(T) less its local MP2 in triple zeta, with its normal cut-offs, but for a tight one on pairs and looser ones on triples. The bases are jun-cc-pV(n+d)Z for H, B to F and Al to Cl, cc-pwCVnZ for the d block, and aug-cc-pwCVnZ less its highest diffuse shell for the heavier p block, with core potentials from Cu on. The d block's outer cores and the heavier p block's d shells are correlated, and other cores are frozen. On 14 small reactions of ours, the local approximation was 0.014 eV (0.6% of their mean size) from canonical CCSD(T) on average, and at most 0.04 eV (3%), and bound every complex a little too weakly.", "charges_and_bond_orders": "Charges, Wiberg's bond orders (both in intrinsic atomic orbitals) and frontier levels are ωB97M-V's in SMD. Atoms are numbered by their lines in that point's own structure, and angles are in degrees.", "free_energies": "A free energy adds to each method's energy the zero-point and thermal terms of a rigid rotor and harmonic oscillator, with Grimme's free-rotor entropy for soft modes, at 1 mol/L. Each state is the lowest arrangement that was found for it, with no symmetry number or entropy of conformers, so values are for one bond. Changes of conformer and of hydrogen bonds, the moves of protons away from an intermediate's centre or within the reactants' and products' complexes, and a metal's uptake of water are all taken to be fast.", "barriers_and_rates": "The barrier is the largest rise in free energy along the path, from the separate reactants, their complex, or any intermediate that is reached before that rise's top. B3LYP-D4, with estimated thermal terms, judges which minima off the path are so reached. But where such a minimum seemed deep enough to raise the barrier, and its way in lay within about 30 kJ/mol of that top, ωB97M-V at 25 °C settles it for all methods. Every method's barrier is along the path that is lowest by ωB97M-V, which needn't be its own lowest. Rates are Eyring's, with no tunnelling or recrossing. The continuum is that of pure water at 25 °C at every temperature, which is a rough stand-in for a hot or concentrated bath, and its own entropy is counted in the energy. Bringing molecules together costs a gas's entropy here, so a barrier from the separate reactants probably grows too fast with temperature, by roughly 15 kJ/mol in 100 K, and these rates give no reliable activation energy."}, "known_errors": "These calculations missed their check against measurements, in every method. On 31 measured rates of molecules in water, ωB97M-V's barriers are 13 kJ/mol (17%) off on average, which is over a hundredfold in rate. It orders 49 of 53 clearly different pairs of molecules' rates rightly, but its differences are about as far off as the measured ones are large. Against 19 etch rates of Si, Ge and their compounds, each taken as one site's barrier, it's 27 kJ/mol (30%) off, and orders only 16 of 21 clear pairs rightly, so it doesn't predict selectivities. Its 22 activation energies are 30 kJ/mol (51%) too low on average. No molecule tested an oxidation, fluoride's attack on Si, or any bond of Si or Ge but Si–O, and nothing tested HfO₂, ZrO₂, a low-k film or any III–V compound but AlN. For Si–Si and Si–H bonds, ωB97M-V's barriers are 4 kJ/mol (5%) off on average against five etch rates of silicon, in baths with no oxidant. In our own tests, three new searches in place of the one, with an earlier and less thorough way of following them up, moved 102 barriers by 4 kJ/mol (6%) on average, 13 of them by over 10, and by at most 26. Converging and vibrating the structures again in a triple-zeta basis on every atom moved 21 smaller cases' barriers by 1.2 kJ/mol (1.4%) on average, and by at most 4. The forces leave out the grid's response. Adding it, on a finer grid, moved 34 structures' free energies by 0.3 kJ/mol on average (0.4% of a typical barrier), and by at most 3.", "separate_reactants": {"about": "The zero of every level is the cluster alone at 1 mol/L, and the etchant together with its waters at 13.8 mol/L, which is pure water's 55.3 shared among such clusters, each in the continuum.", "cluster": {"centre": "Si2", "centre's_charge": 1.16, "centre's_neighbours": [{"atoms": "Si2–H7", "group": "H, which leaves", "length_ang": 1.481, "bond_order": 0.9, "charge": -0.18}, {"atoms": "Si2–N1", "group": "NH₂", "length_ang": 1.712, "bond_order": 0.89, "charge": -1.04, "hydrogen_bonds_accepted": 0, "angle_from_the_leaving_atom": 108}, {"atoms": "Si2–O3", "group": "OH", "length_ang": 1.674, "bond_order": 0.71, "charge": -0.92, "hydrogen_bonds_accepted": 0, "angle_from_the_leaving_atom": 102}, {"atoms": "Si2–Si4", "group": "SiH₃", "length_ang": 2.35, "bond_order": 0.94, "charge": 0.32, "angle_from_the_leaving_atom": 114}], "highest_filled_eV": -9.771, "lowest_empty_eV": 0.969}, "etchant_with_its_waters": {"molecules": "4 H₂O", "highest_filled_eV": -11.552}}, "mechanism": "associative: the centre takes a new group, and the bond breaks afterwards", "lowest_path_found": [{"point": "the reactants' complex", "molecules": "Si₂H₇NO + 4 H₂O", "free_energy_at_25_C_kJ_per_mol": {"ωB97M-V": 17.3, "PBE0-D3(BJ)": 10.7, "r²SCAN-D4": 10.9, "LC-ωPBE-D3(BJ)": 17.5, "CCSD(T)": 18.9, "ωB97M-V in C-PCM": 19.3}, "energy_without_thermal_terms_by_ωB97M-V_kJ_per_mol": -33.7, "centre": "Si2", "centre's_charge": 1.17, "centre's_neighbours": [{"atoms": "Si2–H5", "group": "H, which leaves", "length_ang": 1.487, "bond_order": 0.88, "charge": -0.19}, {"atoms": "Si2–N1", "group": "NH₂", "length_ang": 1.741, "bond_order": 0.8, "charge": -1.02, "hydrogen_bonds_accepted": 1, "angle_from_the_leaving_atom": 113}, {"atoms": "Si2–O3", "group": "OH", "length_ang": 1.651, "bond_order": 0.78, "charge": -0.93, "hydrogen_bonds_accepted": 0, "angle_from_the_leaving_atom": 103}, {"atoms": "Si2–Si4", "group": "SiH₃", "length_ang": 2.354, "bond_order": 0.94, "charge": 0.31, "angle_from_the_leaving_atom": 111}]}, {"point": "saddle 1", "what": "Between the two ends of its descents, Si2–O8 forms, H12 moves from O6 to O3 and H16 moves from O8 to O6.", "unstable_mode_per_cm": "485i", "that_mode_mostly_changes": ["O6–H12", "O3–H12"], "free_energy_at_25_C_kJ_per_mol": {"ωB97M-V": 60.8, "PBE0-D3(BJ)": 52.7, "r²SCAN-D4": 44.1, "LC-ωPBE-D3(BJ)": 56.1, "CCSD(T)": 67.6, "ωB97M-V in C-PCM": 64.2}, "energy_without_thermal_terms_by_ωB97M-V_kJ_per_mol": 13.4, "centre": "Si2", "centre's_charge": 1.15, "centre's_neighbours": [{"atoms": "Si2–H5", "group": "H, which leaves", "length_ang": 1.48, "bond_order": 0.86, "charge": -0.2}, {"atoms": "Si2–N1", "group": "NH₃", "length_ang": 1.952, "bond_order": 0.48, "charge": -0.76, "hydrogen_bonds_accepted": 0, "angle_from_the_leaving_atom": 92}, {"atoms": "Si2–O3", "group": "OH", "length_ang": 1.632, "bond_order": 0.83, "charge": -0.96, "hydrogen_bonds_accepted": 1, "angle_from_the_leaving_atom": 120}, {"atoms": "Si2–Si4", "group": "SiH₃", "length_ang": 2.345, "bond_order": 0.94, "charge": 0.34, "angle_from_the_leaving_atom": 118}, {"atoms": "Si2–O8", "group": "OH₂", "length_ang": 2.177, "bond_order": 0.27, "charge": -0.75, "hydrogen_bonds_accepted": 0, "angle_from_the_leaving_atom": 85}], "other_changing_bonds": [{"atoms": "O3–H12", "length_ang": 1.131, "bond_order": 0.5}, {"atoms": "O6–H12", "length_ang": 1.308, "bond_order": 0.35}, {"atoms": "O6–H16", "length_ang": 1.545, "bond_order": 0.19}, {"atoms": "O8–H16", "length_ang": 1.029, "bond_order": 0.65}]}, {"point": "intermediate 1", "what": "an adduct", "molecules": "Si₂H₉NO₂ + 3 H₂O", "free_energy_at_25_C_kJ_per_mol": {"ωB97M-V": -5.2, "PBE0-D3(BJ)": -6.2, "r²SCAN-D4": -11.0, "LC-ωPBE-D3(BJ)": -5.2, "CCSD(T)": -1.7, "ωB97M-V in C-PCM": -5.7}, "energy_without_thermal_terms_by_ωB97M-V_kJ_per_mol": -59.4, "centre": "Si2", "centre's_charge": 1.21, "centre's_neighbours": [{"atoms": "Si2–H5", "group": "H, which leaves", "length_ang": 1.486, "bond_order": 0.85, "charge": -0.22}, {"atoms": "Si2–N1", "group": "NH₃", "length_ang": 2.117, "bond_order": 0.35, "charge": -0.77, "hydrogen_bonds_accepted": 0, "angle_from_the_leaving_atom": 83}, {"atoms": "Si2–O3", "group": "OH", "length_ang": 1.674, "bond_order": 0.72, "charge": -0.94, "hydrogen_bonds_accepted": 0, "angle_from_the_leaving_atom": 120}, {"atoms": "Si2–Si4", "group": "SiH₃", "length_ang": 2.359, "bond_order": 0.9, "charge": 0.28, "angle_from_the_leaving_atom": 120}, {"atoms": "Si2–O7", "group": "OH", "length_ang": 1.765, "bond_order": 0.57, "charge": -0.89, "hydrogen_bonds_accepted": 1, "angle_from_the_leaving_atom": 91}]}, {"point": "saddle 2", "what": "Between the two ends of its descents, Si2–H5 breaks, H16 moves from O8 to O6 and H17 moves from O6 to H5.", "unstable_mode_per_cm": "814i", "that_mode_mostly_changes": ["O6–H17", "H5–H17", "Si2–H5"], "free_energy_at_25_C_kJ_per_mol": {"ωB97M-V": 81.4, "PBE0-D3(BJ)": 68.9, "r²SCAN-D4": 53.0, "LC-ωPBE-D3(BJ)": 77.3, "CCSD(T)": 92.1, "ωB97M-V in C-PCM": 84.4}, "energy_without_thermal_terms_by_ωB97M-V_kJ_per_mol": 35.0, "centre": "Si2", "centre's_charge": 1.4, "centre's_neighbours": [{"atoms": "Si2–H5", "group": "H₂, which leaves", "length_ang": 2.048, "bond_order": 0.21, "charge": -0.25}, {"atoms": "Si2–N1", "group": "NH₃", "length_ang": 1.9, "bond_order": 0.51, "charge": -0.77, "hydrogen_bonds_accepted": 0, "angle_from_the_leaving_atom": 177}, {"atoms": "Si2–O3", "group": "OH", "length_ang": 1.652, "bond_order": 0.75, "charge": -0.9, "hydrogen_bonds_accepted": 0, "angle_from_the_leaving_atom": 85}, {"atoms": "Si2–Si4", "group": "SiH₃", "length_ang": 2.335, "bond_order": 0.91, "charge": 0.33, "angle_from_the_leaving_atom": 77}, {"atoms": "Si2–O8", "group": "OH", "length_ang": 1.64, "bond_order": 0.78, "charge": -0.92, "hydrogen_bonds_accepted": 1, "angle_from_the_leaving_atom": 89}], "other_changing_bonds": [{"atoms": "H5–H17", "length_ang": 0.943, "bond_order": 0.54}, {"atoms": "O6–H16", "length_ang": 1.569, "bond_order": 0.18}, {"atoms": "O6–H17", "length_ang": 1.343, "bond_order": 0.33}]}, {"point": "the products' complex", "molecules": "Si₂H₉NO₃ + H₂ + 2 H₂O", "free_energy_at_25_C_kJ_per_mol": {"ωB97M-V": -90.0, "PBE0-D3(BJ)": -80.0, "r²SCAN-D4": -98.5, "LC-ωPBE-D3(BJ)": -86.7, "CCSD(T)": -87.2, "ωB97M-V in C-PCM": -92.0}, "energy_without_thermal_terms_by_ωB97M-V_kJ_per_mol": -122.4, "centre": "Si2", "centre's_charge": 1.5, "centre's_neighbours": [{"atoms": "Si2–H5", "group": "H₂, which leaves", "length_ang": 4.34, "bond_order": 0, "charge": 0.0}, {"atoms": "Si2–N1", "group": "NH₃", "length_ang": 2.054, "bond_order": 0.38, "charge": -0.77, "hydrogen_bonds_accepted": 0}, {"atoms": "Si2–O3", "group": "OH", "length_ang": 1.766, "bond_order": 0.57, "charge": -0.9, "hydrogen_bonds_accepted": 1}, {"atoms": "Si2–Si4", "group": "SiH₃", "length_ang": 2.361, "bond_order": 0.87, "charge": 0.26}, {"atoms": "Si2–O6", "group": "OH", "length_ang": 1.681, "bond_order": 0.7, "charge": -0.92, "hydrogen_bonds_accepted": 0}, {"atoms": "Si2–O9", "group": "OH", "length_ang": 1.669, "bond_order": 0.73, "charge": -0.94, "hydrogen_bonds_accepted": 0}]}], "net_reaction": {"about": "That bond's reaction with the neutral reagent, between separate molecules in the continuum with no explicit water, each at 1 mol/L but for water, which is pure. Against eight measured equilibria, ωB97M-V's net reactions are 28 kJ/mol (109%) too favourable for the four in which HF replaces a borate's OH, and 6 (47%) off on average for the rest.", "smiles": "N[SiH](O)[SiH3] + O >> N[Si](O)(O)[SiH3] + [H][H]", "free_energy_at_25_C_kJ_per_mol": {"ωB97M-V": -86.3, "PBE0-D3(BJ)": -78.9, "r²SCAN-D4": -93.0, "LC-ωPBE-D3(BJ)": -81.5, "CCSD(T)": -85.0, "ωB97M-V in C-PCM": -93.8}, "energy_without_thermal_terms_by_ωB97M-V_kJ_per_mol": -74.6}, "other_saddles_or_held_points": {"about": "These are the structures' own B3LYP-D4 energies, with no thermal terms, above the reactants' complex. None is on the paths above.", "list": [{"between": ["intermediate 1", "an intermediate with the bond broken and a new group on the centre"], "is_a_saddle": true, "energy_kJ_per_mol": 80.4, "changing_bonds_ang": ["Si–H 2.86"]}]}, "starts_in_the_search": 10534, "series": ["Si(SiH₃)(OH)R–H, in which what changes is the group R on the centre", "Si(SiH₃)(NH₂)(OH)–H with each etchant"], "structures_ang": {"the separate cluster": ["N -0.739 -1.439 0.769", "Si -0.156 -0.535 -0.562", "O -1.309 0.124 -1.582", "Si 1.218 1.164 0.304", "H -1.067 -0.982 1.619", "H -1.198 -2.340 0.639", "H 0.556 -1.468 -1.465", "H -1.874 0.830 -1.233", "H 2.437 0.593 0.938", "H 0.485 1.947 1.337", "H 1.648 2.105 -0.766"], "the reactants' complex": ["N 1.114 -0.493 2.107", "Si 2.138 0.087 0.824", "O 1.735 1.639 0.428", "Si 1.905 -1.397 -0.988", "H 3.562 0.203 1.235", "O -2.466 -1.328 -0.282", "O -1.694 0.366 -2.295", "O -0.769 2.150 -0.474", "O -1.544 0.419 1.600", "H 1.296 -0.130 3.046", "H 0.985 -1.504 2.172", "H -3.425 -1.422 -0.181", "H 2.751 -0.946 -2.125", "H 2.336 -2.771 -0.608", "H 0.496 -1.467 -1.457", "H -2.003 -0.306 -1.636", "H -0.633 0.087 1.814", "H -0.961 -0.064 -2.761", "H -1.086 1.570 -1.217", "H 0.829 1.831 0.071", "H -1.007 3.058 -0.713", "H -2.181 -0.738 0.465", "H -1.377 1.156 0.975"], "saddle 1": ["N -2.053 -0.136 -1.397", "Si -0.830 0.717 -0.137", "O 0.106 -0.613 0.000", "Si -2.370 1.226 1.556", "H -0.476 1.776 -1.108", "O 2.088 -0.266 1.365", "O 1.225 -1.854 -2.136", "O 0.559 1.748 1.184", "O 3.622 -1.288 -0.643", "H -2.807 0.487 -1.709", "H -2.503 -0.974 -1.007", "H 1.024 -0.545 0.657", "H -2.486 2.699 1.724", "H -3.731 0.688 1.273", "H -1.902 0.641 2.840", "H 1.300 1.063 1.385", "H 2.050 -0.747 2.205", "H 0.979 -2.790 -2.107", "H 0.742 -1.438 -1.375", "H 0.983 2.521 0.779", "H -1.557 -0.443 -2.243", "H 2.897 -1.552 -1.247", "H 3.137 -0.921 0.142"], "intermediate 1": ["N -2.608 1.151 -1.219", "Si -0.927 -0.031 -0.711", "O -0.317 1.420 -0.141", "Si -0.614 -0.535 -2.994", "H -1.923 -0.789 0.088", "O 2.240 -0.011 3.238", "O 0.368 -1.094 -0.156", "O 0.403 -1.841 2.417", "O 2.183 1.555 0.989", "H -3.353 0.604 -1.662", "H -3.010 1.564 -0.372", "H 1.882 0.460 4.006", "H 0.839 -0.503 -3.333", "H -1.307 0.383 -3.945", "H -1.091 -1.914 -3.306", "H 2.239 0.994 1.804", "H -2.391 1.929 -1.850", "H 1.267 -0.870 -0.441", "H 0.385 -1.609 1.447", "H 1.566 -0.706 3.020", "H 0.705 -2.761 2.455", "H 0.585 1.387 0.262", "H 2.880 1.218 0.406"], "saddle 2": ["N -2.148 0.258 -1.764", "Si -0.764 0.928 -0.646", "O -1.393 2.456 -0.673", "Si 1.168 0.459 -1.871", "H 0.715 1.753 0.507", "O 0.743 0.339 2.291", "O -0.150 -2.751 0.252", "O -1.147 -0.052 0.611", "O 1.964 -1.996 1.940", "H -2.180 0.719 -2.682", "H -2.053 -0.749 -1.943", "H -0.890 3.144 -0.212", "H 2.079 -0.337 -1.011", "H 0.910 -0.297 -3.128", "H 1.830 1.743 -2.219", "H -0.518 0.029 1.409", "H 0.792 1.231 1.289", "H 0.605 0.833 3.113", "H 0.628 -2.582 0.831", "H -0.644 -1.911 0.304", "H -3.074 0.392 -1.338", "H 1.551 -1.114 2.169", "H 1.977 -2.494 2.771"], "the products' complex": ["N -1.923 -0.738 1.678", "Si -0.160 -0.526 0.646", "O 1.392 -0.229 -0.144", "Si 0.305 -2.821 0.948", "H -1.262 3.605 -0.097", "O 0.200 0.571 1.869", "O 1.867 2.210 -1.221", "O -0.112 1.201 -2.863", "O -1.150 -0.058 -0.613", "H -1.791 -1.064 2.640", "H -2.415 0.160 1.737", "H 1.561 -0.775 -0.926", "H 0.814 -3.426 -0.317", "H 1.379 -3.005 1.967", "H -0.853 -3.650 1.393", "H 1.085 0.956 1.788", "H -2.563 -1.394 1.222", "H 1.779 1.339 -0.750", "H 2.776 2.228 -1.556", "H 0.286 0.616 -3.525", "H 0.653 1.640 -2.418", "H -0.713 0.306 -1.418", "H -1.153 2.855 -0.038"]}, "run_times": ["search by a learned potential (OrbMol-v2) plus a model of solvation, 4 runs (11 to 23 atoms): 76 to 1,167 s each on 16 vCPUs (AMD EPYC).", "convergence of saddles, with the descents to their ends, by B3LYP-D4 in C-PCM water, in PySCF, 4 runs (23 atoms): 397 to 646 s each on 8 vCPUs (AMD EPYC).", "relaxation of the lowest candidates by B3LYP-D4 in C-PCM water, in PySCF, 3 runs (23 atoms): 215 to 240 s each on 8 vCPUs (AMD EPYC, Intel Xeon).", "vibrations by B3LYP-D4 in C-PCM water, in PySCF, 5 runs (23 atoms): 368 to 538 s each on 16 vCPUs (AMD EPYC, Intel Xeon).", "relaxation of the lowest candidates by B3LYP-D4 in C-PCM water, in PySCF, 5 runs (2 to 12 atoms): 12 to 133 s each on 4 vCPUs (AMD EPYC).", "vibrations by B3LYP-D4 in C-PCM water, in PySCF, 5 runs (2 to 12 atoms): 4 to 235 s each on 4 vCPUs (AMD EPYC, Intel Xeon).", "search by a learned potential (OrbMol-v2) plus a model of solvation, 2 runs (2 to 3 atoms): 10 to 13 s each on 4 vCPUs (AMD EPYC).", "def2-TZVPD single points in PySCF, in four functionals in SMD water, and in ωB97M-V also in C-PCM and a vacuum, 10 runs (2 to 23 atoms): 5 to 547 s each on 4 vCPUs (AMD EPYC, Intel Xeon)."]}